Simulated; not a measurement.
{"formula": "Pb3CdCl8", "space_group": "C222", "property": "spin–orbit splittings at the band edges", "method": {"name": "r²SCAN with spin–orbit coupling", "program": "dft", "known_error": "In our tests on 11 semiconductors with no atom heavier than tellurium, r²SCAN's split-off energies were typically 5% under the measured ones (in Carrier and Wei, arXiv:cond-mat/0403409), while its gaps are usually too narrow, and its spin splittings have had only one test against measurement (Sakano et al., arXiv:1205.3005)."}, "notes": ["The bands, and so the gap, were made self-consistent with spin–orbit coupling, with no atom moved.", "Coordinates of k are in the reciprocal axes of the conventional cell.", "The remaining notes are on the crystal's structure and ground state.", "Without spin–orbit coupling, the gap in r²SCAN+rVV10 of a halide of Tl or Pb is typically about 10% too narrow.", "With spin–orbit coupling a gap in r²SCAN+rVV10 is usually too narrow, so it needn't be nearer the real one than the gap without."], "structure": {"cell": {"a": 7.905, "b": 11.919, "c": 8.231}, "sites": [["Pb", "2a", 0, 0, 0], ["Pb", "4k", 0.25, 0.25, 0.7451], ["Cd", "2d", 0, 0, 0.5], ["Cl", "4g", 0, 0.2426, 0], ["Cl", "4h", 0, 0.2209, 0.5], ["Cl", "8l", 0.2364, 0.007, 0.7295]], "relaxed_in": "r²SCAN+rVV10", "starting_structure": "a calculated one from the Alexandria database"}, "values": {"r²SCAN_gap_without_the_coupling_eV": 3.2, "r²SCAN_gap_with_the_coupling_eV": 2.32, "valence_top_at": "Γ", "conduction_bottom_at": "near k = (0, 0.92, 0)", "valence_spin_splitting_meV": 0, "valence_spin_splitting_coefficient_α_eV_Å": "under 0.05", "conduction_spin_splitting_meV": 6, "conduction_spin_splitting_coefficient_α_eV_Å": 0.32}, "ground_state": {"method": "r²SCAN+rVV10", "program": "dft", "energy_above_hull_meV_per_atom": 94, "magnetic_order": "none"}, "notes_on_the_results": {"notes": ["Without the coupling, neither edge is a threefold level that lies clear of the other bands, so no split-off energy is given.", "Spins at the valence edge: the band's two branches lie within 1 meV of each other. Near Γ they have no splitting that is linear in k, or one with a coefficient under 0.05 eV Å. The fit gives about 0.013, which is too small to be resolved here.", "Spins at the conduction edge: the band's two branches lie 6.3 meV apart. The edge lies 0.044 Å⁻¹ from the zone-boundary point k = (0, 1, 0), where time reversal makes them meet, and 1.8 meV lower than the band there. Near that point they part by 2αk, with a linear coefficient α of 0.32 eV Å across [0 1 0] and 0.07 along it. The edge's offset is partly in a direction with less splitting, and parts the levels only as 0.010 Å⁻¹ would at the largest α. The spins point towards the point or away from it, in a radial pattern, one way where k lies along [0 0 1] and the other way where it lies across that. Their component along any one axis makes up at most 73% of their squared length, with each direction of k weighted by its splitting squared. But the spin–orbit field that splits the branches keeps less to one axis than the spins do, since they follow it more fully along some axes than along others. The field's share, which is the largest α² over the sum of α² along α's three principal axes, is 53%, and counts as the overall share. Rashba's pattern makes up 0% of the spins' squared length, with the same weights."]}, "run_times": {"this_property": ["r²SCAN single point, 2 runs (12 atoms): 18 s (36 k-points) and 48 s (128 k-points) on 4 vCPUs (Intel Xeon).", "r²SCAN single point with band energies (12 atoms, 36 k-points, bands at 54 k-points): 17 s on 16 vCPUs (Intel Xeon).", "r²SCAN single point with band energies (12 atoms, 36 k-points, bands at 9 k-points): 25 s on 4 vCPUs (Intel Xeon).", "r²SCAN+SOC single point with band energies (12 atoms, 36 k-points, with a search for the band edges over many further k-points): 80 s on 16 vCPUs (Intel Xeon).", "Together these used 32 vCPU-minutes."]}}